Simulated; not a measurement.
{"formula": "Ta3Mn2Ru", "space_group": "P4/mmm", "property": "relaxed structure and formation energy", "method": {"name": "r²SCAN", "program": "our DFT code", "known_error": "On alloys and other crystals with few anions or none in our tests, it missed measured formation enthalpies by 0.05 eV per atom and volumes by 1.5% on average. Its competing phases and elements may have used any of our builds. Put on one zero, their energies agreed within 0.13 meV per atom in nine of ten, but about one magnetic run in fifty ended in another state."}, "notes": ["A learned potential took the relaxation's first steps, and DFT finished it. No distortion of lower symmetry was looked for, except any that an order of spins or orbitals brings, so the crystal may be unstable against one.", "The values with spin–orbit coupling rest on a further run, with no atom moved. All the others leave it out. In our tests on six compounds, our DFT code and VASP differed by 0.01 eV per atom on average in the coupling's effect on the formation energy.", "The hull is built from a list of measured and predicted phases of these elements, in the same method. Most of those were relaxed by a learned potential and then loosely by DFT, which in a few left the potential's cell as it was.", "In our tests the cohesive energies of 22 transition metals missed by 0.4 eV per atom on average, and a compound carries its elements' errors in proportion.", "The states at the Fermi level are averaged over about 0.1 eV.", "A label such as Ta1 counts that element's sites, in the structure's order.", "The formation energy is relative to bcc Ta, antiferromagnetic δ-Mn (lower in r²SCAN than its usual form) and hcp Ru.", "Our list of phases has no other structure of this formula, so none was compared."], "structure": {"cell": {"a": 3.077, "c": 9.278}, "sites": [["Ta", "1a", 0, 0, 0], ["Ta", "2g", 0, 0, 0.3231], ["Mn", "2h", 0.5, 0.5, 0.1655], ["Ru", "1d", 0.5, 0.5, 0.5]], "relaxed_in": "r²SCAN", "before_relaxation": {"source": "a calculated one from the Alexandria database", "space_group": "P4/mmm", "cell": {"a": 3.09, "c": 9.361}, "sites": [["Ta", "1a", 0, 0, 0], ["Ta", "2g", 0, 0, 0.3225], ["Mn", "2h", 0.5, 0.5, 0.1649], ["Ru", "1d", 0.5, 0.5, 0.5]]}}, "values": {"formation_energy_eV_per_atom": -0.226, "energy_above_hull_meV_per_atom": 10, "cohesive_energy_eV_per_atom": 6.33, "band_gap_eV": 0.0, "states_at_fermi_level_per_eV_per_atom": 0.35, "unenhanced_sommerfeld_coefficient_mJ_per_K2_per_mol_of_atoms": 0.82, "density_g_per_cm3": 14.25, "volume_Å3_per_atom": 14.64, "magnetic_order": "none", "formation_energy_with_spin_orbit_eV_per_atom": -0.239, "band_gap_with_spin_orbit_eV": 0.0, "states_at_fermi_level_with_spin_orbit_per_eV_per_atom": 0.35, "dimensions_of_bonding": 3, "is_polar": false, "nearest_neighbours_Å": {"Ta–Mn": 2.62, "Ta–Ru": 2.73}, "neighbours": {"Ta1": "8 Mn at 2.66 Å and 6 Ta (2 at 3.00 and 4 at 3.08 Å)", "Ta2": "4 Mn at 2.62 Å, 4 Ru at 2.73 Å and 6 Ta (1 at 3.00, 4 at 3.08 and 1 at 3.28 Å)", "Mn": "8 Ta (4 at 2.62 and 4 at 2.66 Å), 5 Mn (1 at 3.07 and 4 at 3.08 Å) and 1 Ru at 3.10 Å", "Ru": "8 Ta at 2.73 Å, 4 Ru at 3.08 Å and 2 Mn at 3.10 Å"}, "lowest_mixture_of_other_formulas": [{"formula": "Ta6Mn5Ru", "space_group": "Immm", "share_of_atoms": 0.737, "formation_energy_eV_per_atom": -0.184, "structure_is_from": "Alexandria"}, {"formula": "Ta2MnRu3", "space_group": "P4/mmm", "share_of_atoms": 0.158, "formation_energy_eV_per_atom": -0.429, "structure_is_from": "Alexandria"}, {"formula": "Ta3Ru", "space_group": "P4/mmm", "share_of_atoms": 0.105, "formation_energy_eV_per_atom": -0.313, "structure_is_from": "Alexandria"}], "energy_above_that_mixture_meV_per_atom": 10}, "notes_on_the_results": {"notes": ["The relaxed crystal is itself among the listed phases, one from Alexandria.", "No lower state came from starting with parallel or opposed spins."]}, "run_times": {"relaxation_and_ground_state": ["The learned potential PET-OMat, first guess at the structure, which DFT may not use (6 atoms): 7 s on 4 vCPUs (AMD EPYC).", "Our DFT code, r²SCAN single point, 27 runs: from 8 s (6 atoms, 600 k-points, light settings) to 40 s (12 atoms, 216 k-points, spin-polarised, light settings) on 4 vCPUs (AMD EPYC), summing to 8.8 min.", "Our DFT code, r²SCAN single point, 3 runs (12 atoms, spin-polarised, light settings): from 12 s to 18 s (both of those: 400 k-points) on 16 vCPUs (AMD EPYC), summing to 43 s.", "Our DFT code, r²SCAN relaxation (6 atoms, 432 k-points, 5 steps): 12 s on 4 vCPUs (AMD EPYC).", "Our DFT code, r²SCAN relaxation, 2 runs (6 atoms, 384 k-points, spin-polarised, 8 steps): 11 to 14 s each on 16 vCPUs (AMD EPYC).", "Our DFT code, r²SCAN single point, 3 runs (6 atoms, spin-polarised, light settings): from 24 s (432 k-points) to 27 s (486 k-points) on 4 vCPUs (AMD EPYC), summing to 78 s.", "Our DFT code, r²SCAN single point with band energies (6 atoms, 486 k-points, bands at 234 k-points): 15 s on 4 vCPUs (AMD EPYC).", "Our DFT code, r²SCAN single point with density of states (6 atoms, 200 k-points, 1,600-point k-mesh for the density of states): 11 s on 4 vCPUs (AMD EPYC).", "Our DFT code, r²SCAN+SOC single point with density of states (6 atoms, 200 k-points, 1,600-point k-mesh for the density of states): 13 s on 16 vCPUs (AMD EPYC).", "Together these used 65 vCPU-minutes."]}}